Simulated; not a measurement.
{"formula": "CaBi2RhO6", "space_group": "P2_1/c", "property": "relaxed structure and formation energy", "method": {"name": "r²SCAN", "program": "dft", "known_error": "On oxides and halides in our tests, it missed measured formation enthalpies by 0.07 eV per atom and volumes by 1% on average. Its competing phases and elements may have used one too. Put on one zero, their energies agreed within 0.13 meV per atom in nine of ten, but about one magnetic run in fifty ended in another state."}, "notes": ["A learned potential took the relaxation's first steps, and DFT finished it. No distortion of lower symmetry was looked for, except any that an order of spins or orbitals brings, so the crystal may be unstable against one.", "The values with spin–orbit coupling rest on a further run, with no atom moved and the spins started along c. All the others leave it out. In our tests on four compounds of Pb, formation energies lay 0.12 eV per atom below measured enthalpies on average without the coupling, and 0.03 below with it.", "The hull is built from a list of measured and predicted phases of these elements, in the same method. Most of those were relaxed by a learned potential and then loosely by DFT, which in a few left the potential's cell as it was.", "In our tests the cohesive energies of 22 transition metals missed by 0.4 eV per atom on average, and a compound carries its elements' errors in proportion.", "Without spin–orbit coupling, which lowers free atoms of Tl, Pb, Bi and Po, the cohesive energy is too high.", "The states at the Fermi level are averaged over about 0.1 eV.", "A label such as O1 counts that element's sites, in the structure's order.", "The formation energy is relative to fcc Ca, rhombohedral Bi, fcc Rh and O₂ molecules.", "Our list of phases has no other structure of this formula, so none was compared.", "Without a U, r²SCAN can turn an insulating oxide or halide with moments into a metal.", "The magnetic orders were compared without spin–orbit coupling, which is strong on Rh, and can change which is lowest.", "r²SCAN can give a metal moments that are too large, or that the real one lacks, and can choose the wrong order."], "structure": {"cell": {"a": 5.494, "b": 6.149, "c": 9.741, "beta": 123.62}, "sites": [["Ca", "2a", 0, 0, 0], ["Bi", "4e", 0.2284, 0.0632, 0.7204], ["Rh", "2d", 0.5, 0, 0.5], ["O", "4e", 0.159, 0.07, 0.2719], ["O", "4e", 0.1992, 0.6607, 0.0207], ["O", "4e", 0.3921, 0.2444, 0.0805]], "relaxed_in": "r²SCAN", "before_relaxation": {"source": "a calculated one from the Alexandria database", "space_group": "P2_1/c", "cell": {"a": 5.572, "b": 6.158, "c": 9.868, "beta": 123.89}, "sites": [["Ca", "2a", 0, 0, 0], ["Bi", "4e", 0.231, 0.058, 0.7224], ["Rh", "2d", 0.5, 0, 0.5], ["O", "4e", 0.1524, 0.0732, 0.2718], ["O", "4e", 0.2031, 0.6617, 0.0232], ["O", "4e", 0.4013, 0.2383, 0.085]]}}, "values": {"formation_energy_eV_per_atom": -1.568, "energy_above_hull_meV_per_atom": 40, "cohesive_energy_eV_per_atom": 4.48, "band_gap_eV": 0.0, "states_at_fermi_level_per_eV_per_atom": 0.24, "unenhanced_sommerfeld_coefficient_mJ_per_K2_per_mol_of_atoms": 0.55, "density_g_per_cm3": 7.96, "volume_Å3_per_atom": 13.7, "magnetic_order": "ferromagnetic", "kind_of_order_is_decided_in_this_method": true, "net_moment_μB_per_formula_unit": 1.0, "formation_energy_with_spin_orbit_eV_per_atom": -1.483, "band_gap_with_spin_orbit_eV": 0.0, "states_at_fermi_level_with_spin_orbit_per_eV_per_atom": 0.23, "dimensions_of_bonding": 3, "is_polar": false, "nearest_neighbours_Å": {"Rh–O": 1.99, "Bi–O": 2.3, "Ca–O": 2.31}, "neighbours": {"Ca": "6 O (2 at 2.31, 2 at 2.32 and 2 at 2.38 Å) [CaO₆ octahedron, angles 76 to 104°]", "Bi": "6 O (5 at 2.30 to 2.39 and 1 at 2.68 Å) [2 more O at 3.22 to 3.29 Å]", "Rh": "6 O (2 at 1.99, 2 at 2.01 and 2 at 2.03 Å) [RhO₆ octahedron, angles 84 to 96°]", "O1": "1 Rh at 2.01 Å, 2 Bi at 2.32 and 2.39 Å and 1 Ca at 2.32 Å", "O2": "1 Rh at 2.03 Å, 2 Bi at 2.30 and 2.32 Å and 1 Ca at 2.31 Å", "O3": "1 Rh at 1.99 Å, 2 Bi at 2.33 and 2.68 Å and 1 Ca at 2.38 Å"}, "shortest_distances_of_other_pairs_Å": {"Ca–Bi": 3.23, "Bi–Rh": 3.25, "Bi–Bi": 3.66}, "lowest_mixture_of_other_formulas": [{"formula": "CaBi2O4", "space_group": "C2/c", "share_of_atoms": 0.467, "formation_energy_eV_per_atom": -1.875, "structure_is_from": "the Materials Project"}, {"formula": "Bi2Rh2O7", "space_group": "Fd-3m", "share_of_atoms": 0.367, "formation_energy_eV_per_atom": -1.126, "structure_is_from": "the Materials Project"}, {"formula": "CaRhO3", "space_group": "Cmcm", "share_of_atoms": 0.167, "formation_energy_eV_per_atom": -1.919, "structure_is_from": "the Materials Project"}], "energy_above_that_mixture_meV_per_atom": 40}, "notes_on_the_results": {"notes": ["Through its 6 O, Ca shares faces with 2 Bi, and corners with 6 Bi and 6 Rh. Through its 6 O, Bi shares a face with 1 Ca, edges with 1 Bi and 2 Rh, and corners with 3 Ca, 4 Bi (Bi–O–Bi 109 to 127°) and 2 Rh. Through its 6 O, Rh shares edges with 4 Bi, and corners with 6 Ca and 4 Bi.", "It has no gap, as the valence and conduction bands overlap, by at least 0.25 eV.", "With spin–orbit coupling it has no gap, as the valence and conduction bands, of both spins together, overlap by at least 0.27 eV. Without it there is none, as they overlap by at least 0.25 eV. The two overlaps come from different k-points, so a change in them needn't all be the coupling's."]}, "run_times": {"relaxation_and_ground_state": ["The learned potential PET-MAD, first guess at the structure, which DFT may not use (20 atoms): 13 s on 4 vCPUs (AMD EPYC).", "r²SCAN single point, 2 runs (20 atoms): 19 s (96 k-points, light settings) and 26 s (36 k-points, spin-polarised) on 4 vCPUs (AMD EPYC).", "r²SCAN single point, 18 runs (spin-polarised): from 13 s (20 atoms, 96 k-points, light settings) to 2.8 min (40 atoms, 192 k-points) on 16 vCPUs, summing to 17 min.", "r²SCAN relaxation, 4 runs (spin-polarised): from 56 s (20 atoms, 140 k-points, 8 steps) to 4.4 min (40 atoms, 72 k-points, 6 steps) on 16 vCPUs (AMD EPYC), summing to 11 min.", "r²SCAN single point with band energies, 5 runs (20 atoms, 384 k-points, spin-polarised): from 38 s (bands at 17 k-points) to 2.7 min (bands at 251 k-points) on 16 vCPUs, summing to 5.7 min.", "r²SCAN single point with density of states (20 atoms, 72 k-points, 576-point k-mesh for the density of states, spin-polarised): 31 s on 16 vCPUs (AMD EPYC).", "r²SCAN+SOC single point with density of states (20 atoms, 72 k-points, 576-point k-mesh for the density of states): 6.3 min on 16 vCPUs (AMD EPYC).", "r²SCAN+SOC single point with band energies (20 atoms, 72 k-points, bands at 20 k-points): 2.9 min on 16 vCPUs (AMD EPYC).", "Together these used 12 vCPU-hours."]}}